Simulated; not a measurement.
{"material": "C2/m NbSb₂(20-1) on Pmmn CuTe(001)", "family": "joints between two conductors", "design": {"substrate": "CuTe", "film": "NbSb2", "fit": 1}, "method": "One abrupt interface between two stoichiometric slabs in vacuum, at 0 K, with the film strained to the substrate. Indices are on the axes of each space group's standard setting. Each crystal was relaxed beforehand in r²SCAN+rVV10 in VASP. The learned potential PET-MAD ranked its faces and endings, and with D3 chose the arrangement, and but for magnetic metals and some other magnets set the film's thinning and inner displacements and each slab's far face, which DFT holds as they are. r²SCAN+rVV10 in our DFT code (PAW, 480 eV, dipole correction) relaxed up to 6 Å on each side of the interface, and the same atoms of each slab alone, for up to three pairs of endings. The values are those of the pair with the highest work of separation less the cost of its two cuts, which is the potential's less what the bare slabs gain in DFT.", "check_against_measurements": {"summary": "The works were compared with published values for 30 pairs. The 6 pairs of solid elements, whose values rest on estimated surface energies, were 0.27 J/m² off (root mean square), but the 24 of a metal on a carbide, nitride or boride, mostly measured as liquid drops and then raised by 28% (the median by which the solid metals' calculated surface energies exceed their liquids' measured surface tensions), were 1.3 J/m² too high on average, and their differences hardly beat predicting none (1.15 against 1.26 J/m²). The work functions of 41 faces, nearly all of elements, were 0.31 eV off, and 0.11 eV too low on average. Works between other compounds, and the distance, are unchecked. About a fifth of the library was added after this comparison: most of its magnets, ordered alloys and semimetals, every crystal of over 24 atoms, and those with Pr, Nd or a noble gas.", "properties": {"work of separation": {"bar": "missed, with an error in a change of 1.18 J/m², against a bar of 0.45 and 1.44 for predicting no change", "least_change_taken_as_resolved": "1.45 J/m²"}, "contact potential": {"bar": "missed, with an error in a change of 0.41 eV, against a bar of 0.30 and 0.82 for predicting no change", "least_change_taken_as_resolved": "0.45 eV"}}}, "warnings": ["Nothing tests how far the two crystals would react in time, or whether this interface could be grown. Other faces, endings or oxygen contents can give very different values."], "caution": "Some of these results are doubtful; see the notes after them.", "substrate": {"formula": "CuTe", "space_group": "Pmmn", "lattice_lengths_A": [3.195, 3.984, 7.101], "face": "(001)", "cells_in_the_ending": 1, "outer_planes_before_relaxing": "Te, Cu at 1.7 Å, Cu at 2.2 Å", "on_the_relaxed_bare_face": "each element's outermost atom lies at a depth of 0.0 Å for Te and 1.7 Å for Cu", "bare_work_function_eV": 4.66}, "film": {"formula": "NbSb2", "space_group": "C2/m", "lattice_lengths_A": [10.262, 3.658, 8.371], "face": "(20-1)", "cells_in_the_ending": 1, "outer_planes_before_relaxing": "Sb, Sb at 0.3 Å, Nb at 1.0 Å, Nb at 2.1 Å", "on_the_relaxed_bare_face": "each element's outermost atom lies at a depth of 0.0 Å for Sb and 1.0 Å for Nb", "note": "The lattice lengths are the unstrained crystal's, and the bare levels the strained film's.", "bare_work_function_eV": 4.89}, "fit": "5 cells of NbSb₂(20-1) on 10 of CuTe(001), with [1-12] along [210], in 127.3 Å² and 170 atoms; the film is strained by +0.0% and −4.7% in the plane and +1.7% along its normal", "values": {"work_of_separation_J_per_m2": 0.33, "shortest_distance_across_A": 3.34, "contact_potential_eV": 0.23}, "standard_errors": {}, "definitions": {"work_of_separation_J_per_m2": "The energy to part the interface into two relaxed slabs, with the film still strained.", "shortest_distance_across_A": "The shortest distance between an atom of the substrate and one of the film.", "contact_potential_eV": "The film's work function less the substrate's, on the bare faces that join."}, "search": ["the learned potential PET-MAD, with D3's dispersion, relaxed 32 placings, and has a work of separation of 0.47 J/m² for this one", "CuTe ends, before relaxing and in one cell of its face, in Te, Cu at 1.7 Å, Cu at 2.2 Å", "NbSb₂ ends, before relaxing and in one cell of its face, in Sb, Sb at 0.3 Å, Nb at 1.0 Å, Nb at 2.1 Å"], "other_endings": [], "bonding": "shortest distance across 3.34 Å (Sb–Te, the film's atom first); contacts within 1.17 times their covalent radii and 0.7 Å of both atoms' shortest: none", "structure": {"cell_A": [[6.39, 3.984, 0.0], [-6.39, 15.938, 0.0], [0.0, 0.0, 40.32]], "symbols": "Te Cu Cu Te Te Cu Cu Te Te Cu Cu Te Te Cu Cu Te Te Cu Cu Te Te Cu Cu Te Te Cu Cu Te Te Cu Cu Te Te Cu Cu Te Te Cu Cu Te Te Cu Cu Te Te Cu Cu Te Te Cu Cu Te Te Cu Cu Te Te Cu Cu Te Te Cu Cu Te Te Cu Cu Te Te Cu Cu Te Te Cu Cu Te Te Cu Cu Te Sb Sb Nb Nb Sb Sb Sb Sb Nb Nb Sb Sb Sb Sb Nb Nb Sb Sb Sb Sb Nb Nb Sb Sb Sb Sb Nb Nb Sb Sb Sb Sb Nb Nb Sb Sb Sb Sb Nb Nb Sb Sb Sb Sb Nb Nb Sb Sb Sb Sb Nb Nb Sb Sb Sb Sb Nb Nb Sb Sb Sb Sb Nb Nb Sb Sb Sb Sb Nb Nb Sb Sb Sb Sb Nb Nb Sb Sb Sb Sb Nb Nb Sb Sb Sb Sb Nb Nb Sb Sb", "substrate_atoms": 80, "positions_from_the_learned_potential_A": [[-1.6, 7.96, 6.55], [-1.6, 9.95, 8.22], [-3.19, 7.96, 8.74], [-3.2, 9.95, 10.39], [-1.59, 7.98, 13.44], [-1.57, 9.96, 15.09], [3.18, 11.98, 15.6], [-3.17, 9.98, 17.26], [-1.6, 11.94, 6.55], [-1.6, 13.93, 8.22], [-3.19, 11.94, 8.74], [-3.2, 13.94, 10.39], [-1.57, 11.96, 13.45], [-1.6, 13.95, 15.1], [-3.17, 11.95, 15.59], [-3.19, 13.93, 17.26], [-1.6, 15.92, 6.55], [-1.6, 17.92, 8.22], [-3.19, 15.93, 8.74], [-3.2, 17.92, 10.39], [-1.59, 15.95, 13.47], [-1.6, 17.94, 15.14], [-3.18, 15.94, 15.63], [-3.19, 17.91, 17.34], [-4.79, 15.92, 6.55], [1.6, 1.98, 8.22], [-6.38, 15.93, 8.74], [-0.0, 1.98, 10.39], [-4.79, 15.96, 13.46], [1.67, 1.99, 15.13], [0.01, 0.02, 15.62], [-0.01, 2.02, 17.28], [1.6, 3.97, 6.55], [1.6, 5.96, 8.22], [0.01, 3.98, 8.74], [-0.0, 5.97, 10.39], [1.61, 3.98, 13.47], [1.7, 5.97, 15.09], [0.01, 3.96, 15.58], [-0.03, 5.97, 17.19], [1.6, 7.96, 6.55], [1.6, 9.95, 8.22], [0.01, 7.96, 8.74], [-0.0, 9.95, 10.39], [1.61, 7.98, 13.46], [1.58, 9.97, 15.12], [0.01, 7.97, 15.59], [-0.01, 9.94, 17.31], [1.6, 11.94, 6.55], [1.6, 13.93, 8.22], [0.01, 11.94, 8.74], [-0.0, 13.94, 10.39], [1.59, 11.96, 13.47], [1.59, 13.96, 15.11], [-0.0, 11.95, 15.65], [0.0, 13.96, 17.32], [1.6, 15.92, 6.55], [-4.79, 13.93, 8.22], [0.01, 15.93, 8.74], [-0.0, 17.92, 10.39], [-4.79, 11.94, 13.44], [-4.78, 13.95, 15.06], [-0.0, 15.92, 15.61], [0.07, 17.92, 17.25], [4.79, 3.97, 6.55], [4.79, 5.96, 8.22], [3.2, 3.98, 8.74], [3.19, 5.97, 10.39], [4.79, 3.99, 13.49], [4.73, 5.98, 15.14], [3.21, 3.98, 15.68], [3.16, 6.0, 17.35], [4.79, 7.96, 6.55], [-1.6, 5.96, 8.22], [3.2, 7.96, 8.74], [3.19, 9.95, 10.39], [4.78, 7.95, 13.46], [-1.67, 5.98, 15.06], [3.17, 7.99, 15.67], [3.2, 10.0, 17.31], [-2.62, 8.38, 33.77], [0.88, 9.42, 33.5], [1.08, 12.13, 32.62], [-0.71, 7.83, 31.52], [-0.53, 10.54, 30.94], [2.96, 11.53, 30.55], [-3.38, 10.13, 28.57], [0.09, 11.12, 28.26], [2.84, 11.43, 27.6], [-1.5, 9.54, 26.42], [1.25, 9.85, 25.77], [2.16, 13.23, 25.45], [-1.62, 9.43, 23.49], [1.86, 10.44, 23.08], [2.05, 13.14, 22.47], [0.25, 8.87, 21.39], [0.4, 11.54, 20.47], [-2.41, 8.6, 20.36], [1.21, 14.76, 33.77], [-1.67, 11.81, 33.5], [-1.47, 14.52, 32.62], [-3.27, 10.22, 31.52], [-3.09, 12.93, 30.94], [0.4, 13.92, 30.55], [0.45, 16.5, 28.57], [-2.47, 13.51, 28.26], [0.28, 13.82, 27.6], [-4.06, 11.93, 26.42], [-1.3, 12.24, 25.77], [-0.4, 15.62, 25.45], [-4.18, 11.83, 23.5], [-0.68, 12.81, 23.08], [-0.5, 15.52, 22.49], [-2.3, 11.23, 21.43], [-2.13, 13.91, 20.53], [1.45, 15.03, 20.37], [-1.34, 17.15, 33.77], [-4.23, 14.2, 33.5], [-4.03, 16.91, 32.62], [0.57, 16.6, 31.52], [-5.64, 15.32, 30.94], [-2.15, 16.31, 30.55], [4.29, 2.96, 28.57], [-5.02, 15.9, 28.26], [-2.28, 16.21, 27.6], [-0.22, 18.3, 26.42], [-3.86, 14.63, 25.77], [-2.95, 18.01, 25.45], [-0.34, 18.2, 23.5], [-3.24, 15.21, 23.09], [-3.07, 17.91, 22.51], [-4.85, 13.64, 21.43], [-4.68, 16.31, 20.49], [-1.14, 17.37, 20.39], [2.49, 3.6, 33.77], [5.99, 4.64, 33.5], [-0.19, 3.37, 32.62], [4.4, 3.05, 31.52], [4.58, 5.76, 30.94], [1.68, 2.76, 30.55], [1.73, 5.35, 28.57], [5.2, 6.33, 28.26], [1.56, 2.66, 27.6], [3.61, 4.76, 26.42], [-0.03, 1.08, 25.77], [0.88, 4.46, 25.45], [3.49, 4.66, 23.49], [0.6, 1.64, 23.09], [0.78, 4.35, 22.49], [5.37, 4.05, 21.42], [-0.82, 2.75, 20.52], [2.72, 3.82, 20.36], [-0.07, 5.99, 33.77], [3.44, 7.03, 33.5], [3.64, 9.74, 32.62], [1.84, 5.44, 31.52], [2.02, 8.15, 30.94], [-0.88, 5.15, 30.55], [-0.82, 7.74, 28.57], [2.64, 8.72, 28.26], [-1.0, 5.05, 27.6], [1.06, 7.15, 26.42], [3.81, 7.46, 25.77], [-1.67, 6.85, 25.45], [0.95, 7.05, 23.48], [4.43, 8.02, 23.08], [-1.8, 6.75, 22.5], [2.83, 6.45, 21.38], [2.99, 9.15, 20.53], [0.16, 6.24, 20.44]], "relaxed_positions_A": [[-1.6, 7.96, 6.55], [-1.6, 9.95, 8.22], [-3.19, 7.96, 8.74], [-3.2, 9.95, 10.39], [-1.59, 7.95, 13.48], [-1.55, 9.96, 15.09], [3.19, 11.99, 15.65], [-3.13, 10.0, 17.29], [-1.6, 11.94, 6.55], [-1.6, 13.93, 8.22], [-3.19, 11.94, 8.74], [-3.2, 13.94, 10.39], [-1.56, 11.97, 13.48], [-1.57, 13.94, 15.14], [-3.18, 11.95, 15.59], [-3.24, 13.91, 17.28], [-1.6, 15.92, 6.55], [-1.6, 17.92, 8.22], [-3.19, 15.93, 8.74], [-3.2, 17.92, 10.39], [-1.6, 15.95, 13.5], [-1.61, 17.93, 15.18], [-3.18, 15.91, 15.66], [-3.21, 17.86, 17.37], [-4.79, 15.92, 6.55], [1.6, 1.98, 8.22], [-6.38, 15.93, 8.74], [-0.0, 1.98, 10.39], [-4.8, 15.95, 13.47], [1.66, 1.98, 15.15], [-0.02, 0.02, 15.62], [-0.01, 1.98, 17.32], [1.6, 3.97, 6.55], [1.6, 5.96, 8.22], [0.01, 3.98, 8.74], [-0.0, 5.97, 10.39], [1.6, 3.97, 13.52], [1.72, 5.97, 15.12], [0.0, 3.96, 15.65], [-0.0, 5.94, 17.27], [1.6, 7.96, 6.55], [1.6, 9.95, 8.22], [0.01, 7.96, 8.74], [-0.0, 9.95, 10.39], [1.62, 7.97, 13.5], [1.57, 9.96, 15.15], [0.03, 7.94, 15.64], [-0.04, 9.91, 17.34], [1.6, 11.94, 6.55], [1.6, 13.93, 8.22], [0.01, 11.94, 8.74], [-0.0, 13.94, 10.39], [1.59, 11.96, 13.53], [1.55, 13.95, 15.17], [0.0, 11.94, 15.71], [-0.01, 13.96, 17.36], [1.6, 15.92, 6.55], [-4.79, 13.93, 8.22], [0.01, 15.93, 8.74], [-0.0, 17.92, 10.39], [-4.81, 11.93, 13.48], [-4.81, 13.94, 15.08], [-0.01, 15.94, 15.69], [0.07, 17.97, 17.29], [4.79, 3.97, 6.55], [4.79, 5.96, 8.22], [3.2, 3.98, 8.74], [3.19, 5.97, 10.39], [4.76, 3.99, 13.53], [4.71, 5.98, 15.17], [3.21, 3.96, 15.76], [3.17, 6.0, 17.39], [4.79, 7.96, 6.55], [-1.6, 5.96, 8.22], [3.2, 7.96, 8.74], [3.19, 9.95, 10.39], [4.77, 7.96, 13.52], [-1.65, 5.97, 15.12], [3.16, 8.0, 15.74], [3.21, 10.03, 17.35], [-2.6, 8.4, 33.93], [0.91, 9.44, 33.66], [1.11, 12.15, 32.78], [-0.69, 7.85, 31.68], [-0.51, 10.56, 31.11], [2.98, 11.55, 30.71], [-3.35, 10.15, 28.74], [0.11, 11.14, 28.42], [2.86, 11.45, 27.76], [-1.47, 9.56, 26.59], [1.28, 9.87, 25.93], [2.19, 13.25, 25.61], [-1.6, 9.44, 23.62], [1.85, 10.45, 23.19], [2.07, 13.15, 22.64], [0.26, 8.86, 21.49], [0.44, 11.56, 20.62], [-2.43, 8.58, 20.52], [1.24, 14.78, 33.93], [-1.65, 11.83, 33.66], [-1.45, 14.54, 32.78], [-3.24, 10.24, 31.68], [-3.06, 12.95, 31.11], [0.43, 13.94, 30.71], [0.48, 16.52, 28.74], [-2.44, 13.53, 28.42], [0.31, 13.84, 27.76], [-4.03, 11.95, 26.59], [-1.28, 12.26, 25.93], [-0.37, 15.64, 25.61], [-4.15, 11.84, 23.62], [-0.67, 12.82, 23.19], [-0.49, 15.53, 22.67], [-2.28, 11.23, 21.51], [-2.11, 13.93, 20.69], [1.42, 14.99, 20.54], [-1.32, 17.17, 33.93], [-4.2, 14.22, 33.66], [-4.0, 16.93, 32.78], [0.59, 16.62, 31.68], [-5.62, 15.34, 31.11], [-2.13, 16.33, 30.71], [4.31, 2.98, 28.74], [-5.0, 15.92, 28.42], [-2.25, 16.23, 27.76], [-0.2, 18.32, 26.59], [-3.83, 14.65, 25.93], [-2.93, 18.03, 25.61], [-0.33, 18.21, 23.63], [-3.25, 15.22, 23.19], [-3.06, 17.92, 22.66], [-4.86, 13.63, 21.51], [-4.68, 16.31, 20.62], [-1.19, 17.33, 20.56], [2.52, 3.62, 33.93], [6.02, 4.66, 33.66], [-0.17, 3.39, 32.78], [4.43, 3.07, 31.68], [4.61, 5.78, 31.11], [1.71, 2.78, 30.71], [1.76, 5.37, 28.74], [5.23, 6.35, 28.42], [1.58, 2.68, 27.76], [3.64, 4.78, 26.59], [0.0, 1.1, 25.93], [0.91, 4.48, 25.61], [3.5, 4.67, 23.62], [0.59, 1.65, 23.19], [0.79, 4.36, 22.65], [5.37, 4.05, 21.51], [-0.83, 2.77, 20.66], [2.67, 3.77, 20.52], [-0.04, 6.01, 33.93], [3.47, 7.05, 33.66], [3.67, 9.76, 32.78], [1.87, 5.46, 31.68], [2.05, 8.17, 31.11], [-0.85, 5.17, 30.71], [-0.8, 7.76, 28.74], [2.67, 8.74, 28.42], [-0.97, 5.07, 27.76], [1.08, 7.17, 26.59], [3.83, 7.48, 25.93], [-1.65, 6.87, 25.61], [0.95, 7.06, 23.61], [4.43, 8.03, 23.19], [-1.78, 6.76, 22.65], [2.83, 6.44, 21.49], [2.99, 9.14, 20.68], [0.14, 6.21, 20.6]], "largest_force_eV_per_A": 0.044}, "notes_on_the_results": {"warnings": ["NbSb₂ has few states at its Fermi level, which its faces, strain or doping can therefore move, and it's calculated without spin–orbit coupling."]}, "run_times": ["structure search with the learned potential PET-MAD and D3 (170 atoms): 120 s on 16 vCPUs (AMD EPYC).", "r²SCAN+rVV10 relaxation of a slab in our DFT code, 3 runs (80 to 170 atoms): 122 to 754 s each on 16 vCPUs (AMD EPYC, Intel Xeon).", "r²SCAN+rVV10 single point of a slab in our DFT code (170 atoms): 835 s on 60 vCPUs (AMD EPYC).", "r²SCAN+rVV10 single point of a slab in our DFT code, 2 runs (80 to 90 atoms): 225 to 510 s each on 16 vCPUs (AMD EPYC, Intel Xeon)."]}